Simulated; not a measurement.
{"formula": "AgGa3Sn", "space_group": "P2_1/m", "property": "Bader charges", "method": {"name": "r²SCAN, with Bader's analysis of the density", "program": "our DFT code", "known_error": "In our tests on over 100 crystals, our DFT code's and VASP's mean charges of an element differed by 0.01 e in the median, and by about 0.3 e at most, in perchlorates, where our DFT code's match a calculation with all the electrons."}, "notes": ["Sites are numbered by element in the order of the structure's list, and are given only where an element's atoms differ by 0.05 e or more.", "A Bader charge is not an oxidation state: in a salt it's usually smaller, and in an alloy it also counts how the atoms share the space.", "Our own script averages the atoms' charges, and gives any maximum of the density on a bond between two like atoms of a non-metal or metalloid to those atoms.", "Electrons between the atoms, as in an electride, count as an atom's unless the density has a maximum there.", "The values leave out spin–orbit coupling.", "The remaining notes are on the crystal's structure and ground state.", "r²SCAN puts grey tin, the reference for Sn, about 0.1 eV per atom too far below white tin, the metal (against the real difference in Mehl et al., arXiv:2010.07168). So a metal's formation energy can be about 0.1 eV too high for each Sn atom, as our fit to measured intermetallics also finds, with a wide scatter. That changes its energy above the hull only where elemental Sn is a competing phase."], "caution": "The crystal's structure or ground state is in some doubt; see the notes after the results.", "structure": {"cell": {"a": 6.553, "b": 5.702, "c": 6.318, "beta": 119.42}, "sites": [["Ag", "2a", 0, 0, 0], ["Ga", "2e", 0.285, 0.25, 0.4162], ["Ga", "2e", 0.2064, 0.25, 0.7723], ["Ga", "2e", 0.7296, 0.25, 0.5856], ["Sn", "2e", 0.6837, 0.25, 0.129]], "relaxed_in": "r²SCAN", "starting_structure": "a calculated one from the Alexandria database"}, "values": {"mean_charges_e": {"Ag": -0.3, "Ga": 0.05, "Sn": 0.16}, "charges_of_unlike_sites_e": {"Ga1": 0.12, "Ga2": 0.0, "Ga3": 0.03}, "mean_basin_volumes_Å3": {"Ag": 19.2, "Ga": 19.3, "Sn": 25.6}}, "ground_state": {"method": "r²SCAN", "program": "our DFT code", "energy_above_hull_meV_per_atom": 96, "magnetic_order": "none"}, "notes_on_the_results": {"notes": ["The remaining notes are on the crystal's structure and ground state.", "The crystal's relaxation moved far from the starting structure."]}, "run_times": {"this_property": ["Our DFT code, r²SCAN single point with Bader charges (10 atoms, 490 k-points): 20 s on 16 vCPUs (Intel Xeon)."]}}